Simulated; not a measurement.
{"material": "TaN", "space_group": "Fm-3m (225)", "method": "Plane-wave PAW DFT in our DFT code, on a perfect, fully ordered crystal, which may really be disordered, or stable only at another pressure or temperature. The main method, r²SCAN, relaxed it at 0 K within its space group, and searched its primitive cell for a lower electronic or magnetic state. Its Fermi surface is in r²SCAN, PBEsol, LAK (the meta-GGA of Lebeda, Aschebrock and Kümmel), HSE06 and r²SCAN with spin–orbit coupling, all from that structure and any moments, with no further search. Spin–orbit coupling is left out unless it's named. The interpolated bands were cut into sheets at a row of energies, for a thermal mean at 295 K, and Chambers's formula was summed over the electrons' semiclassical orbits on them, without magnetic breakdown. Except in any section on phonons, the scattering isn't calculated. Every state is assumed to have either the same mean free path λ or the same relaxation time, whose size then cancels from the weak-field Hall coefficient. In r²SCAN, PBEsol, LAK, HSE06 and r²SCAN with spin–orbit coupling the sheets are the program's coarser ones, since the run with the usual ones failed. The Hall tensors for assumed scattering in r²SCAN, PBEsol, LAK, HSE06 and r²SCAN with spin–orbit coupling, at 295 K, and any bands' parts of them, come instead from further runs, in which our own code summed the weak-field limit of Chambers's formula over the sheets' triangles, with no orbits. Those sheets were cut at the usual accuracy, though in r²SCAN, PBEsol, LAK, HSE06 and r²SCAN with spin–orbit coupling without the program's optional refinement.", "definitions": "The Hall tensor R is that of E = (R B) × J, and is negative for electrons. Its mean is a third of its trace. The Hall density is 1/|eR|, from that mean, and counts the carriers only for a single round pocket. ρλ is the resistivity times an equal path, and its mean is that of the mean conductivity. The Hall mobility is the size of the mean R over the mean resistivity, so in an anisotropic metal it mixes directions. It's left out where the anisotropy is extreme, or puts it above the mobility for every choice of axes. The ballistic conductance is per area of the named plane. x lies along a, y in the plane of a and b, and z at right angles to both.", "tests": "Our tests, as shares of a Hall tensor's largest component (or of 0.5e-10 m³/C, if that is more), for assumed scattering: in the main method, finer meshes and sheets moved about 4,000 metals' tensors at 0 K by a median 0.3%, about one in 100 by over 10%, and the worst by 56%. Our own sum over the triangles stands in for the orbits where the usual sheets failed, where ρλ differs over tenfold between directions, or where the tensors at 0 and 295 K lie very far apart. In PBEsol, VASP with BoltzTraP2 repeated 131 cells of up to 8 atoms within a median 2.5% for equal paths and 5% for equal times, though a tenth were over about 20% off, and the worst 73%. The finer settings moved the mean transverse magnetoresistance at 100 T nm by a median 0.3% of itself and up to 20%, where it's over 0.001%. HSE06's k-mesh is twice as coarse as the others', and neither it nor the phonons' meshes were tested.", "lab_check": "Our Hall coefficients missed their lab check, which was fixed beforehand for equal paths. In 15 nonmagnetic compounds at room temperature, two of them silicides and none an aluminide, the main method's differed from the measured ones by a median 59%, with one sign wrong, and 5 of 14 elements' signs were wrong too. For equal times the compounds' differed by 57%, with no sign wrong. With the phonons' own scattering they differed by 39%, with no sign wrong, in the 14 that gave a value. Most of the measurements are of films or were read off figures, and three doubtful ones were left out. Other studies of three of our worst misses, which we looked for only afterwards, differ from those used by up to tenfold and lie nearer to ours, so these figures may overstate our errors up to twofold.", "series": ["The N–Ta system: Hall coefficients", "Crystals in Fm-3m with 1 N and 1 X in the primitive cell: Hall coefficients"], "doubts": ["Some of these results are doubtful; see the notes after them."], "with_the_phonons'_scattering": {"method": "The linearised Boltzmann equation was solved at 295 K, at each functional's own 0 K lattice and without spin–orbit coupling, with harmonic phonons and their couplings from density-functional perturbation theory. It leaves out thermal expansion, anharmonicity, defects and all other scattering. The mean free path is ρλ over the resistivity, averaged over three axes.", "no_result": {"r²SCAN": "Its harmonic phonons have imaginary modes, of up to 39i meV, beside which the scattering has no converged value.", "PBEsol": "Its harmonic phonons have imaginary modes, of up to 32i meV, beside which the scattering has no converged value.", "RPBE": "Its harmonic phonons have imaginary modes, of up to 32i meV, beside which the scattering has no converged value."}}, "Hall_coefficient_at_295_K_for_assumed_scattering_1e-10_m3_C": {"r²SCAN": {"equal_mean_free_paths": -0.443, "equal_relaxation_times": -0.551}, "PBEsol": {"equal_mean_free_paths": -0.446, "equal_relaxation_times": -0.552}, "LAK": {"equal_mean_free_paths": -0.445, "equal_relaxation_times": -0.55}, "HSE06": {"equal_mean_free_paths": -0.449, "equal_relaxation_times": -0.553}, "r²SCAN with spin–orbit coupling": {"equal_mean_free_paths": -0.395, "equal_relaxation_times": -0.52}}, "its_mean_for_equal_paths": {"sign": "All 5 methods with a value have it negative, though they share that assumption.", "range_across_methods_1e-10_m3_C": 0.054, "as_percent_of_their_mean_size": 12.0}, "from_that_mean": {"r²SCAN": {"sign": "as of electrons", "Hall_density_1e22_per_cm3": 14.1, "Hall_density_per_atom": 1.5, "Hall_mobility_for_each_nm_of_path_cm2_V_s": 0.958}, "PBEsol": {"sign": "as of electrons", "Hall_density_1e22_per_cm3": 14.0, "Hall_density_per_atom": 1.49, "Hall_mobility_for_each_nm_of_path_cm2_V_s": 0.963}, "LAK": {"sign": "as of electrons", "Hall_density_1e22_per_cm3": 14.0, "Hall_density_per_atom": 1.49, "Hall_mobility_for_each_nm_of_path_cm2_V_s": 0.958}, "HSE06": {"sign": "as of electrons", "Hall_density_1e22_per_cm3": 13.9, "Hall_density_per_atom": 1.48, "Hall_mobility_for_each_nm_of_path_cm2_V_s": 0.973}, "r²SCAN with spin–orbit coupling": {"sign": "as of electrons", "Hall_density_1e22_per_cm3": 15.8, "Hall_density_per_atom": 1.68, "Hall_mobility_for_each_nm_of_path_cm2_V_s": 0.803}}, "by_band_in_r²SCAN_for_equal_paths": {"about": "The bands near the Fermi level, upwards in energy, but for those with next to no part. Two that a screw axis sticks together on a face of the zone count as one.", "bands": [{"percent_of_the_conductivity": 56.5, "part_of_the_mean_Hall_coefficient_1e-10_m3_C": 0.33}, {"percent_of_the_conductivity": 31.5, "part_of_the_mean_Hall_coefficient_1e-10_m3_C": -0.607}, {"percent_of_the_conductivity": 12.0, "part_of_the_mean_Hall_coefficient_1e-10_m3_C": -0.166}]}, "magnetoresistance": {"about": "The rise of the resistivity in a field, in % and to no finer than 0.001, for equal paths. It depends only on the field times the path. A mean is over fields and currents along x, y and z. These values have no lab check.", "transverse_mean": {"r²SCAN": {"100 T nm": 1.6, "1000 T nm": 26.0}, "PBEsol": {"100 T nm": 1.6, "1000 T nm": 26.0}, "LAK": {"100 T nm": 1.6, "1000 T nm": 27.0}, "HSE06": {"100 T nm": 1.6, "1000 T nm": 26.0}, "r²SCAN with spin–orbit coupling": {"100 T nm": 1.3, "1000 T nm": 25.0}}, "longitudinal_mean": {"r²SCAN": {"100 T nm": 0.37, "1000 T nm": 6.4}, "PBEsol": {"100 T nm": 0.36, "1000 T nm": 6.1}, "LAK": {"100 T nm": 0.35, "1000 T nm": 6.3}, "HSE06": {"100 T nm": 0.34, "1000 T nm": 6.2}, "r²SCAN with spin–orbit coupling": {"100 T nm": 0.22, "1000 T nm": 5.3}}}, "Fermi_surface": {"r²SCAN": {"rho_lambda_1e-16_ohm_m2": 4.63, "mean_speed_1e5_m_s": 11.4, "ballistic_conductance_1e15_S_m2": {"(001)": 1.48, "(110)": 1.65, "(111)": 1.68}}, "PBEsol": {"rho_lambda_1e-16_ohm_m2": 4.63, "mean_speed_1e5_m_s": 11.1, "ballistic_conductance_1e15_S_m2": {"(001)": 1.48, "(110)": 1.65, "(111)": 1.69}}, "LAK": {"rho_lambda_1e-16_ohm_m2": 4.64, "mean_speed_1e5_m_s": 11.5, "ballistic_conductance_1e15_S_m2": {"(001)": 1.48, "(110)": 1.64, "(111)": 1.68}}, "HSE06": {"rho_lambda_1e-16_ohm_m2": 4.62, "mean_speed_1e5_m_s": 13.0, "ballistic_conductance_1e15_S_m2": {"(001)": 1.48, "(110)": 1.65, "(111)": 1.69}}, "r²SCAN with spin–orbit coupling": {"rho_lambda_1e-16_ohm_m2": 4.92, "mean_speed_1e5_m_s": 10.8, "ballistic_conductance_1e15_S_m2": {"(001)": 1.39, "(110)": 1.55, "(111)": 1.58}}}, "at_0_K": {"Hall_coefficient_1e-10_m3_C": {"r²SCAN": {"equal_mean_free_paths": -0.448, "equal_relaxation_times": -0.554}}, "largest_change_of_a_component_with_finer_meshes_and_sheets_in_r²SCAN": {"equal_mean_free_paths": {"1e-10_m3_C": 0.003, "percent_of_the_largest_component": 0.6}, "equal_relaxation_times": {"1e-10_m3_C": 0.001, "percent_of_the_largest_component": 0.1}}}, "copper_calculated_likewise": {"Hall_coefficient_at_295_K_1e-10_m3_C": {"with_the_phonons'_scattering": {"r²SCAN": -0.399, "PBEsol": -0.389, "RPBE": -0.477}, "equal_mean_free_paths": {"r²SCAN": -0.357, "PBEsol": -0.358, "LAK": -0.35, "HSE06": -0.375}, "equal_relaxation_times": {"r²SCAN": -0.452, "PBEsol": -0.453, "LAK": -0.444, "HSE06": -0.472}}, "transverse_magnetoresistance_at_100_T_nm_percent": {"r²SCAN": 0.027, "PBEsol": 0.027, "LAK": 0.027, "HSE06": 0.028}}, "structure_in_r²SCAN": {"conventional_cell": {"lengths_A": [4.3966, 4.3966, 4.3966], "angles_deg": [90.0, 90.0, 90.0]}, "primitive_vectors_A": [[0.0, 2.1983, 2.1983], [2.1983, 0.0, 2.1983], [2.1983, 2.1983, 0.0]], "fractional_sites": [["Ta", 0.0, 0.0, 0.0], ["N", 0.5, 0.5, 0.5]]}, "notes_on_the_results": {"doubts": ["Its lattice has imaginary harmonic phonons at 295 K in r²SCAN, PBEsol and RPBE, of up to 39i meV. Whether the real crystal keeps this structure wasn't calculated. In PBEsol and RPBE the program warned that its phonons hadn't converged with their meshes."]}, "run_times": ["r²SCAN relaxation of the crystal, with a search for lower electronic states, in our DFT code (2 atoms): 27 s on 16 vCPUs (AMD EPYC).", "r²SCAN Fermi sheets at 295 K, with their orbits in a magnetic field, in our DFT code, in which at least one calculation stopped for want of memory: 20 s on 16 vCPUs (Intel Xeon).", "r²SCAN Fermi sheets at 295 K, with their orbits in a magnetic field, in our DFT code (2 atoms): 150 s on 16 vCPUs (Intel Xeon).", "r²SCAN Fermi sheets at 0 K, with their orbits in a magnetic field, in our DFT code, 2 runs (2 atoms): 62 to 239 s each on 16 vCPUs (Intel Xeon).", "PBEsol Fermi sheets at 295 K, with their orbits in a magnetic field, in our DFT code, in which at least one calculation stopped for want of memory: 10 s on 16 vCPUs (AMD EPYC).", "PBEsol Fermi sheets at 295 K, with their orbits in a magnetic field, in our DFT code (2 atoms): 67 s on 16 vCPUs (AMD EPYC).", "LAK Fermi sheets at 295 K, with their orbits in a magnetic field, in our DFT code, in which at least one calculation stopped for want of memory: 22 s on 16 vCPUs (Intel Xeon).", "LAK Fermi sheets at 295 K, with their orbits in a magnetic field, in our DFT code (2 atoms): 71 s on 16 vCPUs (Intel Xeon).", "HSE06 Fermi sheets at 295 K, with their orbits in a magnetic field, in our DFT code, in which at least one calculation stopped for want of memory: 17 s on 16 vCPUs (AMD EPYC).", "HSE06 Fermi sheets at 295 K, with their orbits in a magnetic field, in our DFT code (2 atoms): 123 s on 16 vCPUs (Intel Xeon).", "r²SCAN with spin–orbit coupling Fermi sheets at 295 K, with their orbits in a magnetic field, in our DFT code, in which at least one calculation stopped for want of memory: 75 s on 16 vCPUs (Intel Xeon).", "r²SCAN with spin–orbit coupling Fermi sheets at 295 K, with their orbits in a magnetic field, in our DFT code (2 atoms): 67 s on 16 vCPUs (AMD EPYC).", "r²SCAN phonons and their Hall coefficient, in our DFT code (2 atoms): 447 s on 32 vCPUs (Intel Xeon).", "PBEsol relaxation of the crystal, with a search for lower electronic states, in our DFT code (2 atoms): 10 s on one H200.", "PBEsol phonons and their Hall coefficient, in our DFT code (2 atoms): 975 s on 32 vCPUs (AMD EPYC 9755).", "RPBE relaxation of the crystal, with a search for lower electronic states, in our DFT code (2 atoms): 16 s on one H200.", "RPBE phonons and their Hall coefficient, in our DFT code (2 atoms): 998 s on 32 vCPUs (AMD EPYC 9755).", "r²SCAN Fermi sheets at 295 K, for the sum over their triangles, in our DFT code (2 atoms): 69 s on 16 vCPUs (Intel Xeon).", "PBEsol Fermi sheets at 295 K, for the sum over their triangles, in our DFT code (2 atoms): 69 s on 16 vCPUs (Intel Xeon).", "LAK Fermi sheets at 295 K, for the sum over their triangles, in our DFT code (2 atoms): 51 s on 16 vCPUs (Intel Xeon).", "HSE06 Fermi sheets at 295 K, for the sum over their triangles, in our DFT code (2 atoms): 88 s on 16 vCPUs (Intel Xeon).", "r²SCAN with spin–orbit coupling Fermi sheets at 295 K, for the sum over their triangles, in our DFT code (2 atoms): 84 s on 16 vCPUs (Intel Xeon)."]}